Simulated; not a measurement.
{"formula": "TlIn2IO8", "space_group": "Cmmm", "property": "relaxed structure and formation energy", "method": {"name": "r²SCAN", "program": "our DFT code", "known_error": "On oxides and halides in our tests, it missed measured formation enthalpies by 0.07 eV per atom and volumes by 1% on average. Its competing phases and elements may have used any of our builds. Put on one zero, their energies agreed within 0.13 meV per atom in nine of ten, but about one magnetic run in fifty ended in another state."}, "notes": ["A learned potential took the relaxation's first steps, and DFT finished it. No distortion of lower symmetry was looked for, except any that an order of spins or orbitals brings, so the crystal may be unstable against one.", "The values with spin–orbit coupling rest on a further run, with no atom moved. All the others leave it out. In our tests on six compounds, our DFT code and VASP differed by 0.01 eV per atom on average in the coupling's effect on the formation energy.", "The hull is built from a list of measured and predicted phases of these elements, in the same method. Most of those were relaxed by a learned potential and then loosely by DFT, which in a few left the potential's cell as it was.", "Without spin–orbit coupling, which lowers free atoms of Tl, Pb, Bi and Po, the cohesive energy is too high.", "A label such as O1 counts that element's sites, in the structure's order.", "Our list of phases has no other structure of this formula, so none was compared.", "The gap of an oxide of Zn, Cd, In or tetravalent Sn in r²SCAN is often half the real one."], "values": {"formation_energy_eV_per_atom": -1.034, "energy_above_hull_meV_per_atom": 5, "cohesive_energy_eV_per_atom": 3.61, "band_gap_eV": 0.75, "gap_is_direct": false, "least_direct_gap_eV": 0.77, "density_g_per_cm3": 7.4, "volume_Å3_per_atom": 12.89, "magnetic_order": "none", "formation_energy_with_spin_orbit_eV_per_atom": -1.017, "band_gap_with_spin_orbit_eV": 0.74, "least_direct_gap_with_spin_orbit_eV": 0.79, "dimensions_of_bonding": 3, "is_polar": false, "nearest_neighbours_Å": {"I–O": 1.88, "Tl–O": 2.05, "In–O": 2.13}, "neighbours": {"Tl": "6 O (2 at 2.05 and 4 at 2.38 Å, the nearest two 180° apart)", "In": "6 O (2 at 2.13, 2 at 2.18 and 2 at 2.19 Å) [InO₆ octahedron, angles 73 to 103°]", "I": "6 O (4 at 1.88 and 2 at 1.90 Å) [IO₆ octahedron, angles 86 to 94°]", "O1": "1 Tl at 2.05 Å and 2 In at 2.13 Å", "O2": "1 I at 1.90 Å and 2 In at 2.19 Å", "O3": "1 I at 1.88 Å, 1 In at 2.18 Å and 1 Tl at 2.38 Å"}, "shortest_distances_of_other_pairs_Å": {"In–In": 3.35, "Tl–In": 3.73}, "lowest_mixture_of_other_formulas": [{"formula": "InIO4", "space_group": "P2_1/c", "share_of_atoms": 0.417, "formation_energy_eV_per_atom": -0.958, "structure_is_by_analogy": true}, {"formula": "Tl6IO12", "space_group": "R-3", "share_of_atoms": 0.264, "formation_energy_eV_per_atom": -0.712, "structure_is_from": "Alexandria"}, {"formula": "In2O3", "space_group": "Ia-3", "share_of_atoms": 0.243, "formation_energy_eV_per_atom": -1.851, "structure_is_from": "the Materials Project"}, {"formula": "O2", "space_group": "C2/m", "share_of_atoms": 0.076, "formation_energy_eV_per_atom": -0.028, "structure_is_from": "the Materials Project"}], "energy_above_that_mixture_meV_per_atom": 5}, "structure": {"cell": {"a": 6.629, "b": 6.887, "c": 6.774}, "sites": [["Tl", "2a", 0, 0, 0], ["In", "4l", 0, 0.5, 0.2526], ["I", "2d", 0, 0, 0.5], ["O", "4g", 0.3096, 0, 0], ["O", "4h", 0.2865, 0, 0.5], ["O", "8n", 0, 0.1858, 0.2968]], "relaxed_in": "r²SCAN", "before_relaxation": {"source": "a calculated one from the Alexandria database", "space_group": "Cmmm", "cell": {"a": 6.73, "b": 7.014, "c": 6.846}, "sites": [["Tl", "2a", 0, 0, 0], ["In", "4l", 0, 0.5, 0.2524], ["I", "2d", 0, 0, 0.5], ["O", "4g", 0.3103, 0, 0], ["O", "4h", 0.2875, 0, 0.5], ["O", "8n", 0, 0.1848, 0.2957]]}}, "notes_on_the_results": {"notes": ["Through its 6 O, Tl shares edges with 2 I, and corners with 8 In. Through its 6 O, In shares edges with 2 In, and corners with 4 Tl and 4 I. Through its 6 O, I shares edges with 2 Tl, and corners with 8 In.", "The formation energy is relative to hcp Tl, tetragonal In, solid I₂ and O₂ molecules.", "No moments survive from a start with parallel spins.", "The band gap is indirect, from a point near k = (0.48, 0.02, 0.5) to Γ. The least direct gap lies at Γ. Here k is in the reciprocal axes of the conventional cell.", "Spin–orbit coupling changes the gap by at most a third, and on average narrows the direct gaps by under a third of the least one, so the bands are taken not to be inverted by it."]}, "run_times": {"relaxation_and_ground_state": ["The learned potential PET-MAD, first guess at the structure, which DFT may not use (12 atoms): 11 s on 4 vCPUs (AMD EPYC).", "Our DFT code, r²SCAN single point, 3 runs (12 atoms): from 9 s (72 k-points) to 15 s (72 k-points, spin-polarised) on 4 vCPUs (Intel Xeon), summing to 37 s.", "Our DFT code, r²SCAN relaxation (12 atoms, 108 k-points, 6 steps): 15 s on 4 vCPUs (Intel Xeon).", "Our DFT code, r²SCAN single point with band energies (12 atoms, 150 k-points, bands at 146 k-points): 4 s on 16 vCPUs (AMD EPYC).", "Our DFT code, r²SCAN single point with band energies, 2 runs (12 atoms, 150 k-points): 18 s (bands at 20 k-points) and 18 s (bands at 10 k-points) on 4 vCPUs (Intel Xeon).", "Our DFT code, r²SCAN+SOC single point with band energies, 2 runs (12 atoms, 72 k-points): 6 s (with a search for the band edges over many further k-points) and 7 s (bands at 11 k-points) on 16 vCPUs.", "Together these used 11 vCPU-minutes."]}}